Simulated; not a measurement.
{"formula": "LaSc2Ru", "space_group": "P4/mmm", "property": "orbital make-up of the electronic states", "method": {"name": "r²SCAN, with Löwdin's projections of the states", "program": "our DFT code", "known_error": "In our tests on 61 crystals, our DFT code and VASP agreed within 0.05 eV on a centre and 1 point on a share nine times in ten, but another choice of orbitals often changes a share by 10 to 60% of itself, and typically moves a centre by 0.1 eV, or by 0.3 for an early metal's d and 0.7 for a metal's p."}, "notes": ["Our DFT code projects the states on free atoms' orbitals, made orthogonal by Löwdin's method, and our own script averages over energy, so counts and shares are approximate.", "A shell's centre is the mean energy of the middle 80% of its filled states, over all its element's atoms, and its marks are the means around their 10% and 90% points. Its count includes its share of the bonds, so a formally empty shell has one too.", "Energies are from the Fermi level, and states are counted down to −12 eV, or −17 for La 5d and Sc 3d. A shell may have gaps between its marks, so its centre is a mean and needn't be a level. Weight in a distant band can pull a mark far out, and the centre too.", "Densities of states are of both spins, and are converged to about 5%, except beside narrow peaks and in dips. Those at the Fermi level are averaged over about 0.1 eV, so beside a steep edge they take in its tail.", "The rest of the states lies in shells that aren't named, such as most elements' outer s, or in no orbital, as between the atoms. Most metals' empty p shells aren't projected on, so their neighbours' counts and shares take in part of that weight.", "The d shells of La and Sc are wide enough to take in part of the neighbours' states, so their weight in the filled states and at the Fermi level can be too high.", "The f shell of La is empty in the free atom, so its count is mixed in from other states, and its weight in the filled states and at the Fermi level depends much on the projection."], "structure": {"cell": {"a": 3.273, "c": 8.835}, "sites": [["La", "1a", 0, 0, 0], ["Sc", "2h", 0.5, 0.5, 0.33], ["Ru", "1b", 0, 0, 0.5]], "relaxed_in": "r²SCAN", "starting_structure": "a calculated one from the Alexandria database"}, "values": {"filled_shells": {"La 5d": {"electrons_per_atom": 2.6, "centre_eV": -1.0, "lower_mark_eV": -2.5, "upper_mark_eV": -0.2}, "La 4f": {"electrons_per_atom": 0.1, "centre_eV": -0.63, "lower_mark_eV": -1.8, "upper_mark_eV": -0.1}, "Sc 3d": {"electrons_per_atom": 1.7, "centre_eV": -1.68, "lower_mark_eV": -3.1, "upper_mark_eV": -0.3}, "Ru 4d": {"electrons_per_atom": 7.5, "centre_eV": -2.16, "lower_mark_eV": -3.1, "upper_mark_eV": -1.2}}, "states_at_the_fermi_level_per_eV_per_atom": 0.81, "mean_states_per_eV_per_atom_in_ranges_from_the_fermi_level": {"−1.5 to 0 eV": 1.01, "−0.3 to 0 eV": 0.74, "0 to 0.3 eV": 0.91, "0 to 1.5 eV": 1.15}, "shares_at_the_fermi_level_percent": {"La 5d": 47, "Sc 3d": 29, "Ru 4d": 5, "La 4f": 5, "the rest": 13}, "states_at_the_fermi_level_per_eV_per_atom_of_its_element": {"La 5d": 1.51, "La 4f": 0.17, "Sc 3d": 0.47, "Ru 4d": 0.18}}, "ground_state": {"method": "r²SCAN", "program": "our DFT code", "energy_above_hull_meV_per_atom": 41, "magnetic_order": "none"}, "notes_on_the_results": {"notes": ["Within 1.5 eV of the Fermi level the density of states, per eV and atom and averaged over about 0.1 eV, is highest (2.14) at +1.25 eV. Within 1.5 eV of the Fermi level it is lowest (0.66) at +0.35 eV."]}, "run_times": {"this_property": ["Our DFT code, r²SCAN single point with density of states (4 atoms, 484 k-points, 3,200-point k-mesh for the density of states): 31 s on 4 vCPUs (AMD EPYC)."]}}